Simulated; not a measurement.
{"formula": "TlFeTeO6", "space_group": "P-31c", "property": "relaxed structure and formation energy", "method": {"name": "r²SCAN+U (U = 2.5 eV on Fe)", "program": "our DFT code", "known_error": "On oxides and halides with a U in our tests, it missed measured formation enthalpies by 0.03 eV per atom and volumes by 1% on average. Its competing phases and elements may have used any of our builds. Put on one zero, their energies agreed within 0.13 meV per atom in nine of ten, but about one magnetic run in fifty ended in another state."}, "notes": ["A learned potential took the relaxation's first steps, and DFT finished it. No distortion of lower symmetry was looked for, except any that an order of spins or orbitals brings, so the crystal may be unstable against one.", "The values with spin–orbit coupling rest on a further run, with no atom moved and the spins started along c. All the others leave it out. In our tests on six compounds, our DFT code and VASP differed by 0.01 eV per atom on average in the coupling's effect on the formation energy.", "The hull is built from a list of measured and predicted phases of these elements, in the same method. Most of those were relaxed by a learned potential and then loosely by DFT, which in a few left the potential's cell as it was.", "The energies of the metals with a U, and of O₂, F₂ and Cl₂, each have a shift that is fitted to measured formation enthalpies.", "The formation energy is relative to hcp Tl, Fe's fitted energy, trigonal Te and O₂'s fitted energy.", "Our list of phases has no other structure of this formula, so none was compared.", "Its gap is called direct or indirect in the zone of the magnetic cell, which is twice as large as the crystal's primitive cell and folds its bands.", "In our tests on oxides, the gap in r²SCAN with a U missed measured ones by 0.5 eV on average, and was about as often too wide as too narrow.", "r²SCAN+U can choose the wrong magnetic order, or give one to a crystal that really has none."], "structure": {"cell": {"a": 5.201, "c": 9.397}, "sites": [["Tl", "2b", 0, 0, 0], ["Fe", "2c", "1/3", "2/3", 0.25], ["Te", "2d", "2/3", "1/3", 0.25], ["O", "12i", 0.0125, 0.3694, 0.6371]], "relaxed_in": "r²SCAN+U (U = 2.5 eV on Fe)", "before_relaxation": {"source": "a guess, made by putting other elements into another crystal's structure, and relaxing or resizing it with learned potentials", "space_group": "P-31c", "cell": {"a": 5.129, "c": 9.488}, "sites": [["Tl", "2b", 0, 0, 0], ["Fe", "2c", "1/3", "2/3", 0.25], ["Te", "2d", "2/3", "1/3", 0.25], ["O", "12i", 0.0045, 0.3681, 0.6385]]}}, "values": {"formation_energy_eV_per_atom": -1.264, "energy_above_hull_meV_per_atom": 13, "band_gap_eV": 0.95, "gap_is_direct": true, "least_direct_gap_eV": 0.95, "density_g_per_cm3": 7.3, "volume_Å3_per_atom": 12.23, "magnetic_order": "antiferromagnetic", "kind_of_order_is_decided_in_this_method": true, "net_moment_μB_per_formula_unit": 0.0, "formation_energy_with_spin_orbit_eV_per_atom": -1.242, "band_gap_with_spin_orbit_eV": 0.96, "dimensions_of_bonding": 3, "is_polar": false, "nearest_neighbours_Å": {"Te–O": 1.93, "Fe–O": 2.01, "Tl–O": 2.29}, "neighbours": {"Tl": "6 O at 2.29 Å [TlO₆ octahedron]", "Fe": "6 O at 2.01 Å [FeO₆ octahedron, angles 79 to 95°]", "Te": "6 O at 1.93 Å [TeO₆ octahedron, angles 83 to 93°]", "O": "1 Te at 1.93 Å, 1 Fe at 2.01 Å (Te–O–Fe 99°) and 1 Tl at 2.29 Å"}, "shortest_distances_of_other_pairs_Å": {"Tl–Fe": 3.81}, "lowest_mixture_of_other_formulas": [{"formula": "Fe2TeO6", "space_group": "P4_2/mnm", "share_of_atoms": 0.5, "formation_energy_eV_per_atom": -1.507, "structure_is_from": "the Materials Project"}, {"formula": "Tl2TeO6", "space_group": "P321", "share_of_atoms": 0.5, "formation_energy_eV_per_atom": -1.047, "structure_is_from": "the Materials Project"}], "energy_above_that_mixture_meV_per_atom": 13}, "notes_on_the_results": {"notes": ["Through its 6 O, Tl shares corners with 6 Fe and 6 Te. Through its 6 O, Fe shares edges with 3 Te, and corners with 6 Tl. Through its 6 O, Te shares edges with 3 Fe, and corners with 6 Tl.", "The relaxed crystal is itself among the listed phases, one built by analogy with a form of TlCrTeO₆.", "Occupations of the d shells' natural orbitals, out of 1 for each spin, with U = 2.5 eV on Fe: Fe, majority 1.00 × 3, 0.99 × 2 and minority 0.26 × 2, 0.09 × 2, 0.08."]}, "run_times": {"relaxation_and_ground_state": ["The learned potential PET-OMat, first guess at the structure, which DFT may not use (18 atoms): 9 s on 4 vCPUs (AMD EPYC).", "Our DFT code, r²SCAN+U single point, 9 runs (18 atoms): from 9 s (75 k-points, light settings) to 24 s (96 k-points, spin-polarised, light settings) on 4 vCPUs (Intel Xeon), summing to 2.6 min.", "Our DFT code, r²SCAN+U single point, 7 runs (spin-polarised): from 7 s (18 atoms, 196 k-points) to 54 s (36 atoms, 96 k-points) on 16 vCPUs, summing to 2.8 min.", "Our DFT code, r²SCAN+U search for the lowest filling of the orbitals, 2 runs (18 atoms, spin-polarised, light settings): 23 s (12 k-points) and 3.5 min (18 k-points) on 4 vCPUs (Intel Xeon).", "Our DFT code, r²SCAN+U relaxation, 2 runs (18 atoms, spin-polarised): 18 s (108 k-points, 5 steps) and 23 s (144 k-points, 6 steps) on 16 vCPUs (Intel Xeon).", "Our DFT code, r²SCAN+U single point with band energies, 3 runs (36 atoms, spin-polarised): from 24 s (36 k-points, bands at 15 k-points) to 3.0 min (96 k-points, bands at 114 k-points) on 16 vCPUs (Intel Xeon), summing to 4.8 min.", "Our DFT code, r²SCAN+U+SOC single point with band energies (36 atoms, 36 k-points, bands at 15 k-points): 39 s on 16 vCPUs (AMD EPYC).", "Together these used 2.8 vCPU-hours."]}}